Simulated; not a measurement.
{"reaction": "[Mn(H₂O)₆]³⁺ + e⁻ ⇌ [Mn(H₂O)₆]²⁺", "what": "Reduction of Mn(III) with only water's ligands, at a net charge of +3, to Mn(II), with no proton", "about": "An equilibrium in water at 25 °C and infinite dilution, of the sort that decides what wet etches, cleans and polishes dissolve and keep in solution. A complex here has one central atom, and is given in its lowest form found, with whatever number of bound waters that has. Ions and ligands are crossed to fill series, so many of these species would really precipitate, polymerise or react further, or form too slowly to be seen, and none of that is considered.", "series": ["Reduction of M(III) with only water's ligands, at a net charge of +3, to M(II), with no proton", "Reduction of Mn(III) with only water's ligands, at a net charge of q, to Mn(II), with no proton"], "method": {"solvent": "There are two models of the water, both inside a continuum. The fuller one gives each solute 12 explicit outer waters, beyond any that are bound to its centre. The other has no outer waters. The continuum has no hydrogen bonds, and hydrates small or highly charged ions too weakly, so without outer waters a reaction that neutralises charge is often too favourable by many powers of ten.", "structures": "The learned potential OrbMol-v2, with a cheap continuum and corrections from DFT, searched the number of bound waters, the donors, the protons' places, the shape and the conformation. The lowest forms were then relaxed in B3LYP-D4 by PySCF, in C-PCM water with SMD's radii, with def2-SVP on H to F, def2-TZVP on heavier atoms (less the main groups' f functions), and diffuse functions on N, chalcogens and halogens. They were ranked by their free energy in ωB97M-V, the main method, less 8 kJ/mol for each bound water, which is our estimate of its gain from outer waters. The lowest was given outer waters, as were any close second and any likely form with one or two more bound waters, which may last only among outer ones. The lowest of those was then taken, by that method and the potential's vibrations, or by DFT's own where those were in doubt. It's used in every method. The model with no outer waters uses the form from which that cluster was begun, which needn't be its own lowest. Except under its clusters, a species is described below as it is with no outer waters.", "outer_waters": "The learned potential searched about 250 arrangements of the outer waters on that form, and B3LYP-D4 relaxed the whole of the likeliest cluster in which the solute keeps its protons and ligands. Its vibrations are from one-sided differences of DFT's forces, less the potential's estimate of their anharmonic error. A solute X has the chemical potential of X(H₂O)₁₂, less that of (H₂O)₁₂ at a twelfth of the liquid's concentration. One minimum so stands for the liquid's many arrangements. Bound waters may come off as it relaxes, which leaves more than 12 outer ones, and those further ones are subtracted at water's own chemical potential. The solute's conformation isn't searched again among the waters, so it may keep an inner hydrogen bond that they would really open. A free ligand, or an ion with only water's ligands, usually has the mean of two or three independent searches. Any CCSD(T) value with outer waters is ωB97M-V's, plus what CCSD(T) changes in the reaction without them, in which each proton is for this counted as H₃O⁺ less H₂O. There is none if a species has another form among the waters.", "free_energies": "All methods share the terms for nuclear motion: a rigid rotor with B3LYP-D4's unscaled harmonic vibrations, from differences of its forces, with Grimme's free-rotor entropy for modes under about 100 cm⁻¹. Small imaginary wavenumbers, which waters' nearly free turns often give, count as real. The terms include the spin's multiplicity and the symmetry number, which for a complex and its clusters is that of its donors on the nearest ideal polyhedron, halved if it's chiral and its ligand isn't. A linear complex has the whole molecule's, if that is larger. Other forms, conformers and orbital degeneracy aren't counted. Solutes are at 1 mol/L, and water is the pure liquid.", "energies": "Final energies are single points by PySCF, in the def2-TZVPD basis with density fitting, in SMD's continuum of water at 25 °C, with SMD18's radii for Br and I and at least 2 Å for each metal. Elements past Kr have def2's scalar-relativistic core potentials, and there is no other relativity, no spin–orbit coupling and no counterpoise correction. The second continuum is C-PCM, with 1.2 times the van der Waals radii (1.32 Å for H, and at least 2.4 Å for metals) and no surface tensions. The values in a vacuum are on the same structures. There most ions with two or more negative charges don't bind their last electrons, which only the basis holds in. Open shells are unrestricted. Several fillings of the centre's open shell were tried where its levels lie close.", "water": "With outer waters, a water molecule's chemical potential is the step from (H₂O)₁₂ to (H₂O)₁₃, by the means of about 16 searches of each. Without them, it's that of one molecule in the continuum, at 55.34 mol/L.", "protons": "With outer waters, the proton's chemical potential is calculated, as the step from (H₂O)₁₂ to H⁺(H₂O)₁₂. Without them it isn't calculated: its hydration free energy is −1112.5 kJ/mol, which Tissandier and colleagues derived from measurements (as given by Kelly, Cramer and Truhlar, J. Phys. Chem. B 111, 408).", "electrons": "The electron is at the standard hydrogen electrode, with H₂ gas at 1 bar calculated in the same method.", "properties": "Charges, spins and Wiberg's bond orders are of ωB97M-V's orbitals in SMD, in intrinsic atomic orbitals that are built on the free atoms' Hartree–Fock orbitals. The frontier levels are that calculation's too, where the lowest empty one is often a diffuse state, and the dipole is about the centre of mass.", "tests": "Of 464 species that were searched again with twice the starts, 13 came out over 14 kJ/mol lower with outer waters, which is 2.5 powers of ten in a constant, and 13 as much higher. The largest fall was 25 kJ/mol. Of 925 searches of outer waters on ions that had several, 1 ended over 25 kJ/mol above their middle one, or the lower of two. Such a stray is left out, but wouldn't be noticed in a complex with a ligand, which nearly always has only one. In 189 reactions with no outer waters, ωB97M-V/def2-QZVPPD was 2.9 kJ/mol from the main method on average (4.2% of their free energies' mean size). In 189 reactions with no outer waters, ωB97M-V by Psi4 was 0.9 kJ/mol from the main method on average (1.3% of their free energies' mean size).", "runs": "The runs below include those on rival forms, whose warnings needn't apply to the forms that are used."}, "results": [{"model": "with 12 outer waters", "equation": "[Mn(H₂O)₆]³⁺ + e⁻ ⇌ [Mn(H₂O)₆]²⁺", "known_error": "Against 76 potentials that were measured, or follow from measured constants, ωB97M-V's values with 12 outer waters were 0.20 V off on average (34% of their mean size), with a mean error of +0.12. The other methods' average misses were: PBE0-D3(BJ) 0.19, r²SCAN-D4 0.31, CCSD(T) 0.08 (on 12). Between like-charged cases that differ only in the ion or the ligand, the 104 changes were off by 35% of their measured mean size, and 96% of the 83 of 0.2 V or more had the right sign. Within one oxidation state, the 46 changes were off by 14% of their measured mean size, and 100% of the 35 of 0.2 V or more had the right sign. The check of ωB97M-V, whose marks were 0.3 V, 50% and 85%, was passed. For the 11 with this case's charges, the mean error was +0.10, with a standard deviation of 0.11. For the 7 with this ion, the mean error was +0.19, with a standard deviation of 0.16. For the 47 with only water's ligands, the mean error was +0.14, with a standard deviation of 0.27.", "scatter": "Independent searches of one solute's outer waters scatter by about 6 kJ/mol, which here is a standard deviation of about 0.05 in the value.", "standard potential against the hydrogen electrode, in V": {"ωB97M-V": 1.62, "PBE0-D3(BJ)": 1.53, "r²SCAN-D4": 0.96}, "agreement": "The 3 methods agree in sign, and span 0.66, or 41% of ωB97M-V's value. They share the structures and the model of the water, whose errors aren't in that spread."}, {"model": "with no outer waters", "equation": "[Mn(H₂O)₆]³⁺ + e⁻ ⇌ [Mn(H₂O)₆]²⁺", "known_error": "Against 76 potentials that were measured, or follow from measured constants, ωB97M-V's values with no outer waters were 0.47 V off on average (83% of their mean size), with a mean error of +0.43. The other methods' average misses were: PBE0-D3(BJ) 0.36, r²SCAN-D4 0.27, LC-ωPBE-D3(BJ) 0.44, CCSD(T) 0.29 (on 12). Between like-charged cases that differ only in the ion or the ligand, the 104 changes were off by 29% of their measured mean size, and 99% of the 83 of 0.2 V or more had the right sign. Within one oxidation state, the 46 changes were off by 18% of their measured mean size, and 100% of the 35 of 0.2 V or more had the right sign. The check of ωB97M-V, whose marks were 0.3 V, 50% and 85%, was missed. For the 11 with this case's charges, the mean error was +0.71, with a standard deviation of 0.29. For the 7 with this ion, the mean error was +0.57, with a standard deviation of 0.27. For the 47 with only water's ligands, the mean error was +0.43, with a standard deviation of 0.37.", "standard potential against the hydrogen electrode, in V": {"ωB97M-V": 2.62, "PBE0-D3(BJ)": 2.4, "r²SCAN-D4": 1.93, "LC-ωPBE-D3(BJ)": 2.44}, "agreement": "The 4 methods agree in sign, and span 0.69, or 26% of ωB97M-V's value. They share the structures and the model of the water, whose errors aren't in that spread.", "in_another_continuum": {"ωB97M-V in C-PCM": 3.27}}], "free_energy's_parts_kJ_per_mol, with H₂ as the reductant": {"ωB97M-V energy in a vacuum": -180.1, "ωB97M-V SMD solvation": 1086.5, "the protons' cited hydration": -1112.5, "B3LYP-D4 nuclear motion, with spin and symmetry": -46.9, "total with no outer waters": -253.1, "ωB97M-V change to the model with outer waters": 97.2, "total with 12 outer waters": -155.9}, "species": [{"species": "[Mn(H₂O)₆]³⁺", "spin": "quintet", "spins_tried": ["quintet"], "ωB97M-V_⟨S²⟩": 6.028, "coordination_number": 6, "shape": "octahedral", "bonds_to_the_centre": [{"donor": "H₂O", "B3LYP-D4_lengths_Å": [1.959, 1.96, 1.96, 1.968, 2.158, 2.159], "ωB97M-V_bond_orders": [0.37, 0.37, 0.37, 0.36, 0.2, 0.19]}], "ωB97M-V_charges_e": {"Mn": 1.8, "H₂O, on average": 0.2}, "ωB97M-V_spin_on_the_centre": 3.86, "most_positive_proton": {"on": "O", "ωB97M-V_charge_e": 0.467, "B3LYP-D4_bond_length_Å": 0.977}, "ωB97M-V_levels_eV": {"highest filled": -11.719, "lowest empty": -2.936}, "ωB97M-V_dipole_D": 3.14, "ωB97M-V_SMD_solvation_energy_kJ_per_mol": -1987.3, "B3LYP-D4_zero_point_energy_kJ_per_mol": 394.2, "symmetry_number": 24, "searched": {"relaxations by the learned potential": 264, "constitutions ranked by DFT": 7, "forms that DFT began to relax": 6}, "B3LYP-D4_harmonic_wavenumbers_cm⁻¹": "96 101 104 113 129 132 136 156 166 182 189 202 217 222 235 236 279 306 343 364 429 453 464 493 523 532 544 558 577 758 784 799 826 1565 1566 1570 1572 1588 1596 3664 3667 3673 3684 3737 3739 3744 3746 3748 3756 3817 3818", "B3LYP-D4_atoms_Å": "Mn 0.000 0.000 0.000; O 0.684 0.116 1.842; O -0.420 1.911 0.090; O -1.944 -0.509 0.790; O 1.949 0.514 -0.771; O -0.679 -0.115 -1.835; O 0.449 -1.908 -0.016; H 1.289 -0.589 2.139; H 1.069 0.970 2.117; H -1.364 2.160 0.126; H 0.017 2.494 -0.561; H -2.735 -0.311 0.261; H -2.148 -0.242 1.702; H 2.727 0.360 -0.208; H 2.189 0.209 -1.662; H -1.327 0.560 -2.114; H -1.017 -0.983 -2.130; H 1.134 -2.193 -0.651; H -0.299 -2.532 -0.090", "its_clusters_with_outer_waters": [{"hydrogen_bonds_given_to_the_outer_waters": 12, "hydrogen_bonds_taken_from_them": 2, "ωB97M-V_charge_on_them_e": 1.04, "B3LYP-D4_bonds_to_the_centre_Å": {"H₂O": [1.926, 1.937, 1.943, 1.98, 2.192, 2.28]}, "ωB97M-V_chemical_potential_less_that_with_no_outer_waters_kJ_per_mol": -107.9}, {"hydrogen_bonds_given_to_the_outer_waters": 11, "hydrogen_bonds_taken_from_them": 2, "ωB97M-V_charge_on_them_e": 0.99, "B3LYP-D4_bonds_to_the_centre_Å": {"H₂O": [1.933, 1.938, 1.944, 1.977, 2.217, 2.255]}, "ωB97M-V_chemical_potential_less_that_with_no_outer_waters_kJ_per_mol": -108.4}, {"hydrogen_bonds_given_to_the_outer_waters": 12, "hydrogen_bonds_taken_from_them": 1, "ωB97M-V_charge_on_them_e": 1.03, "B3LYP-D4_bonds_to_the_centre_Å": {"H₂O": [1.927, 1.945, 1.957, 1.99, 2.166, 2.262]}, "ωB97M-V_chemical_potential_less_that_with_no_outer_waters_kJ_per_mol": -102.8}], "the_first_cluster's_B3LYP-D4_atoms_Å": "Mn 0.000 0.000 0.000; O 0.813 0.043 1.746; O -0.622 2.167 0.343; O -1.669 -0.591 0.799; O 1.670 0.578 -0.892; O -0.911 0.068 -1.708; O 0.657 -2.081 -0.207; H 1.689 -0.401 2.031; H 0.563 0.786 2.361; H -1.515 2.368 -0.031; H -0.006 2.752 -0.156; H -2.519 -0.307 0.320; H -1.807 -0.399 1.783; H 2.535 0.331 -0.442; H 1.749 0.198 -1.822; H -0.892 0.941 -2.211; H -0.774 -0.678 -2.372; H 1.534 -2.238 -0.632; H 0.036 -2.710 -0.640; O -0.493 -1.856 -3.427; H -0.680 -2.669 -2.897; H -1.082 -1.882 -4.197; O -0.288 2.066 3.044; H -0.481 2.410 2.140; H 0.140 2.781 3.539; O 3.098 -2.380 -1.479; H 2.842 -1.883 -2.290; H 3.469 -3.226 -1.770; O -0.937 2.398 -2.919; H -0.148 2.867 -2.556; H -0.869 2.437 -3.885; O 1.955 -0.631 -3.229; H 2.283 -0.180 -4.021; H 1.114 -1.078 -3.479; O -3.872 0.205 -0.330; H -3.636 1.102 -0.673; H -4.115 -0.315 -1.111; O -0.972 -3.819 -1.601; H -0.640 -4.727 -1.697; H -1.901 -3.911 -1.337; O 1.150 3.308 -1.417; H 1.690 2.500 -1.307; H 1.762 4.059 -1.413; O -2.930 2.663 -1.044; H -3.432 3.489 -0.985; H -2.398 2.714 -1.870; O 3.973 -0.347 0.036; H 3.890 -1.157 -0.526; H 4.806 0.084 -0.210; O 3.037 -0.985 2.478; H 2.995 -1.948 2.580; H 3.553 -0.825 1.649; O -2.120 0.014 3.302; H -1.513 0.778 3.424; H -1.817 -0.658 3.933"}, {"species": "[Mn(H₂O)₆]²⁺", "spin": "sextet", "spins_tried": ["sextet"], "ωB97M-V_⟨S²⟩": 8.752, "coordination_number": 6, "shape": "octahedral", "bonds_to_the_centre": [{"donor": "H₂O", "B3LYP-D4_lengths_Å": [2.21, 2.212, 2.213, 2.213, 2.215, 2.215], "ωB97M-V_bond_orders": [0.15, 0.15, 0.15, 0.15, 0.15, 0.15]}], "ωB97M-V_charges_e": {"Mn": 1.48, "H₂O, on average": 0.09}, "ωB97M-V_spin_on_the_centre": 4.81, "most_positive_proton": {"on": "O", "ωB97M-V_charge_e": 0.435, "B3LYP-D4_bond_length_Å": 0.971}, "ωB97M-V_levels_eV": {"highest filled": -10.016, "lowest empty": 0.285}, "ωB97M-V_dipole_D": 3.4, "ωB97M-V_SMD_solvation_energy_kJ_per_mol": -900.8, "B3LYP-D4_zero_point_energy_kJ_per_mol": 376.2, "symmetry_number": 24, "searched": {"relaxations by the learned potential": 264, "constitutions ranked by DFT": 10, "forms that DFT began to relax": 6}, "other_forms": [{"form": "[Mn(H₂O)₇]²⁺", "spin": "sextet", "shape": "capped trigonal prismatic", "donors": {"H₂O": 7}, "free_energy_above_it_with_no_outer_waters_kJ_per_mol": {"ωB97M-V": 15.7, "PBE0-D3(BJ)": 20.6, "r²SCAN-D4": 13.2, "LC-ωPBE-D3(BJ)": 22.6}}, {"form": "[Mn(H₂O)₅]²⁺", "spin": "sextet", "shape": "trigonal bipyramidal", "donors": {"H₂O": 5}, "free_energy_above_it_with_no_outer_waters_kJ_per_mol": {"ωB97M-V": 18.7, "PBE0-D3(BJ)": 15.2, "r²SCAN-D4": 19.7, "LC-ωPBE-D3(BJ)": 13.6}}], "B3LYP-D4_harmonic_wavenumbers_cm⁻¹": "94i 49 50 61 67 88 92 92 100 102 102 108 112 116 124 227 229 288 291 297 306 319 324 333 334 339 345 471 484 490 496 506 510 1575 1575 1576 1577 1578 1578 3752 3752 3753 3753 3754 3755 3827 3828 3829 3829 3829 3829", "B3LYP-D4_atoms_Å": "Mn 0.000 0.000 0.000; O 0.595 1.858 -1.046; O -0.657 -1.959 0.797; O 0.892 -1.034 -1.741; O -2.006 0.082 -0.932; O 1.906 -0.143 1.109; O -0.702 1.140 1.764; H -0.292 -2.223 1.657; H 0.964 -2.001 -1.681; H 0.283 2.696 -0.668; H 2.550 -0.802 0.800; H -0.121 1.838 2.112; H -2.276 0.933 -1.315; H 0.405 1.916 -1.997; H 1.861 -0.255 2.072; H -1.583 1.544 1.702; H 1.757 -0.728 -2.057; H -2.762 -0.215 -0.400; H -1.613 -2.123 0.860", "forms_compared_with_outer_waters": {"about": "Each is from its own search, and as DFT left it. Their free energies are by ωB97M-V and the learned potential's vibrations, and are unsure by about 10 kJ/mol. ", "forms": [{"form": "[Mn(H₂O)₆]²⁺", "spin": "sextet", "shape": "octahedral", "donors": {"H₂O": 6}, "free_energy_kJ_per_mol": 0}, {"form": "[Mn(H₂O)₇]²⁺", "spin": "sextet", "shape": "capped trigonal prismatic", "donors": {"H₂O": 7}, "free_energy_kJ_per_mol": 14}]}, "its_clusters_with_outer_waters": [{"hydrogen_bonds_given_to_the_outer_waters": 12, "hydrogen_bonds_taken_from_them": 3, "ωB97M-V_charge_on_them_e": 0.6, "B3LYP-D4_bonds_to_the_centre_Å": {"H₂O": [2.188, 2.193, 2.224, 2.242, 2.256, 2.274]}, "ωB97M-V_chemical_potential_less_that_with_no_outer_waters_kJ_per_mol": -12.7}, {"hydrogen_bonds_given_to_the_outer_waters": 12, "hydrogen_bonds_taken_from_them": 4, "ωB97M-V_charge_on_them_e": 0.56, "B3LYP-D4_bonds_to_the_centre_Å": {"H₂O": [2.191, 2.219, 2.229, 2.239, 2.254, 2.256]}, "ωB97M-V_chemical_potential_less_that_with_no_outer_waters_kJ_per_mol": -19.8}], "the_first_cluster's_B3LYP-D4_atoms_Å": "Mn 0.000 0.000 0.000; O 0.719 2.031 -0.670; O -0.793 -1.981 0.686; O 0.783 -0.808 -1.883; O -1.928 0.345 -1.053; O 1.834 -0.403 1.123; O -0.856 1.013 1.848; H -0.199 -2.311 1.400; H 0.482 -1.741 -1.987; H 0.649 2.658 0.087; H 1.680 -1.043 1.853; H -0.392 1.876 1.970; H -1.832 1.119 -1.650; H 0.117 2.359 -1.378; H 2.321 0.372 1.498; H -1.807 1.206 1.685; H 1.772 -0.809 -1.958; H -2.627 0.585 -0.400; H -1.685 -1.918 1.119; O 3.443 1.928 -0.938; H 3.820 2.658 -1.452; H 2.462 2.048 -0.977; O -1.100 -0.762 3.931; H -0.957 -0.021 3.292; H -1.155 -0.356 4.809; O 0.873 -2.296 2.859; H 1.236 -3.040 3.363; H 0.228 -1.834 3.449; O -3.058 -1.635 2.139; H -2.550 -1.448 2.958; H -3.687 -2.369 2.344; O 3.493 -0.624 -1.970; H 3.585 0.308 -1.655; H 3.870 -0.630 -2.862; O 5.291 1.970 3.526; H 5.223 2.684 4.181; H 5.383 1.163 4.056; O -4.858 -3.663 2.568; H -5.376 -3.576 3.384; H -4.449 -4.541 2.633; O 3.131 1.883 1.821; H 3.468 2.008 0.906; H 3.909 1.918 2.426; O 0.769 3.184 1.812; H 1.686 2.836 1.960; H 0.738 4.077 2.186; O -0.434 -3.269 -1.733; H 0.117 -4.060 -1.634; H -0.633 -2.974 -0.814; O -3.496 0.823 1.128; H -3.537 -0.082 1.528; H -4.348 1.250 1.299; O -1.177 2.556 -2.590; H -1.685 3.383 -2.582; H -0.940 2.412 -3.520"}], "run_times": ["a search by a learned potential (OrbMol-v2, with a cheap continuum), with single points by B3LYP-D4 in C-PCM water in PySCF, 3 runs (3 to 22 atoms): 18 to 271 s each on 8 vCPUs (AMD EPYC).", "relaxation of the likeliest forms by B3LYP-D4 in C-PCM water, in PySCF, 3 runs (19 to 22 atoms): 229 to 941 s each on 8 vCPUs (AMD EPYC).", "a search by a learned potential (OrbMol-v2, with a cheap continuum), with single points and forces by B3LYP-D4 in C-PCM water in PySCF, 2 runs (22 atoms): 179 to 303 s each on 8 vCPUs (AMD EPYC, Intel Xeon).", "relaxation of the likeliest forms by B3LYP-D4 in C-PCM water, in PySCF (3 atoms): 17 s on 4 vCPUs (AMD EPYC).", "vibrations by B3LYP-D4 in C-PCM water, in PySCF, 2 runs (2 to 3 atoms): 5 to 7 s each on 4 vCPUs (AMD EPYC).", "def2-TZVPD single points in PySCF, in four functionals in SMD water, and in ωB97M-V also in C-PCM and a vacuum, 9 runs (2 to 22 atoms): 5 to 790 s each on 4 vCPUs (AMD EPYC, Intel Xeon).", "vibrations by B3LYP-D4 in C-PCM water, in PySCF, 4 runs (16 to 22 atoms): 174 to 562 s each on 16 vCPUs (AMD EPYC).", "a search of outer waters by a learned potential (OrbMol-v2, with a cheap continuum), 7 runs (55 to 58 atoms): 606 to 1,579 s each on 32 vCPUs (AMD EPYC, Intel Xeon).", "relaxation with outer waters by B3LYP-D4 in C-PCM water, in PySCF, 7 runs (55 to 58 atoms): 863 to 1,452 s each on 16 vCPUs (AMD EPYC, Intel Xeon).", "vibrations with outer waters by B3LYP-D4 in C-PCM water, in PySCF, 15 runs (55 atoms): 1,487 to 2,266 s each on 32 vCPUs (AMD EPYC, Intel Xeon).", "def2-TZVPD single points in PySCF, in three functionals in SMD water, 5 runs (55 atoms): 1,291 to 1,653 s each on 16 vCPUs (AMD EPYC, Intel Xeon).", "def2-TZVPD single points in PySCF, in three functionals in SMD water, 2 runs (58 atoms): 956 to 980 s each on 32 vCPUs (AMD EPYC, Intel Xeon).", "relaxation by B3LYP-D4 in C-PCM water, in PySCF (2 atoms): 17 s on 4 vCPUs (AMD EPYC)."]}